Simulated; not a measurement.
{"formula": "Ca4PrO(BO3)3", "space_group": "Cm", "property": "spontaneous polarisation and its reversal", "method": {"name": "r²SCAN, by the Berry phase along a path from a relaxed non-polar structure, at 0 K", "program": "Our DFT code, with our own scripts for that structure, the path, the branch and the barrier", "known_error": "No measurement tests this route's polarisation, but those of 22 ferroelectric phases were typically 28% from the measured ones in our tests."}, "notes": ["The polarisation by this route is the change from the reference, a non-polar structure halfway to the reversed crystal, on the one branch that the Berry phase follows over 8 points of a path from there to the crystal, which are interpolated and not relaxed. It is the charge that this route carries, and one that moves other atoms, or turns whole molecules, can give another size or the opposite sign.", "The components add as vectors along the cell's oblique axes, and so aren't projections.", "The reference was relaxed with its symmetry held, and is given with its own axes, origin and order of sites.", "The ideal field comes from the path's steepest slope of the energy against the polarisation, with the whole crystal turning over at once. Real crystals switch at far lower fields, by moving the walls between domains, if they don't break down first.", "References were sought only in the crystal's primitive cell. An antipolar order that needs a larger cell wasn't tried, and could lie far lower, even below the crystal.", "The tests that give the known error had no compound of Pr.", "The remaining notes are on the crystal's structure and ground state.", "Pr is calculated as trivalent, with its 4f electrons held in the core, so their moment and levels are left out. Its PAW file is pslibrary's, regenerated with an added f projector that was set by agreement with VASP.", "Pr's filled 4f level can really lie above the anions' bands, and narrow the gap greatly.", "The gap in r²SCAN is usually too narrow, unless a real 4f level lies inside it."], "caution": "Some of these results are doubtful; see the notes after them.", "values": {"spontaneous_polarisation_μC_per_cm2": null, "switching_barrier_upper_bound_meV_per_atom": 160, "polar_well_depth_upper_bound_meV_per_atom": 141, "ideal_switching_field_upper_bound_MV_per_cm": 170, "polarisation_by_this_route_μC_per_cm2": 28.7, "its_components_along_the_axes_μC_per_cm2": {"a": -20.7, "c": -24.4}, "quanta_between_branches_μC_per_cm2": {"a": 56.5, "c": 25.1}, "shifts_along_the_polarisation_Å": {"Ca1": 0.11, "Ca2": 0.55, "Pr": 0.15, "B1": 0.13, "B2": 0.11, "O1": -0.18, "O2": 0.26, "O3": 0.31, "O4": -0.38, "O5": -0.43, "O6": 0.46}, "reference_band_gap_eV": 3.52, "reference_energy_above_the_crystal_meV_per_atom": 141, "reference_structure": {"space_group": "Immm", "cell": {"a": 3.709, "b": 8.342, "c": 16.172}, "sites": [["Ca", "8l", 0, 0.2076, 0.37], ["Pr", "2a", 0, 0, 0], ["B", "2d", 0.5, 0, 0.5], ["B", "4i", 0, 0, 0.1958], ["O", "4h", 0, 0.3088, 0.5], ["O", "4i", 0, 0, 0.279], ["O", "4j", 0.5, 0, 0.4219], ["O", "8l", 0, 0.1408, 0.1495]]}}, "structure": {"cell": {"a": 8.139, "b": 16.001, "c": 3.617, "beta": 101.4}, "sites": [["Ca", "4b", 0, 0.1139, 0], ["Ca", "4b", 0.1275, 0.3184, 0.336], ["Pr", "2a", 0.3548, 0, 0.6662], ["B", "2a", 0.7399, 0, 0.3753], ["B", "4b", 0.3122, 0.1953, 0.7572], ["O", "2a", 0.1744, 0, 0.0841], ["O", "2a", 0.5671, 0, 0.277], ["O", "4b", 0.1587, 0.8308, 0.5583], ["O", "4b", 0.325, 0.4251, 0.4242], ["O", "4b", 0.3237, 0.27, 0.9473], ["O", "4b", 0.4537, 0.1467, 0.7606]], "relaxed_in": "r²SCAN", "starting_structure": "a measured one from the Crystallography Open Database"}, "ground_state": {"method": "r²SCAN", "program": "our DFT code", "energy_above_hull_meV_per_atom": 0, "magnetic_order_without_4f_moments": "none"}, "notes_on_the_results": {"notes": ["The polarisation is given as this route's and not as the crystal's, since the route breaks covalent bonds of B and O, and so doesn't show that a field could reverse the crystal.", "The shifts of the crystal's sites run from the reference to the crystal, and are measured from the mean of the O atoms. The largest shift in any direction is 1.18 Å, of Ca.", "The path has a hump, 58% of the way from the crystal to the reference. It may be far smaller or absent on a better path, and another route could be easier. Without the hump, the barrier would be the reference's own height.", "The path has a gap at every point that was calculated.", "Another reference, in space group Cmmm, lies 388 meV per atom above the crystal. Its unrelaxed path's barrier is 388 meV per atom. By that route the polarisation would be 47.1 μC/cm² along [−0.24 0 1], since other atoms end in other places, and so more or less charge is carried across the crystal.", "The search went on to far references, which take a large shear, or a shift of over 1.2 Å for some atom or 0.56 Å as a root mean square, but any that DFT was given couldn't be relaxed, or changed too far as it relaxed."]}, "run_times": {"this_property": ["Our DFT code, r²SCAN relaxation, 8 runs (18 atoms): from 8 s (48 k-points, 2 steps) to 46 s (48 k-points, 25 steps) on 16 vCPUs (AMD EPYC), summing to 2.3 min.", "Our DFT code, r²SCAN single point, 2 runs (18 atoms): 13 s (160 k-points) and 13 s (192 k-points) on 4 vCPUs (AMD EPYC).", "Our DFT code, r²SCAN single point, 2 runs (18 atoms, 168 k-points): 13 to 16 s each on 16 vCPUs (AMD EPYC).", "Our DFT code, r²SCAN single point with band energies, 2 runs (18 atoms, 40 k-points, bands at 76 k-points): 8 to 9 s each on 16 vCPUs (AMD EPYC).", "Our DFT code, r²SCAN single point with band energies, 2 runs (18 atoms, 40 k-points): 11 s (bands at 9 k-points) and 14 s (bands at 23 k-points) on 4 vCPUs (AMD EPYC).", "Our DFT code, r²SCAN single point with Berry-phase polarisation, 8 runs (18 atoms, 256 k-points): 11 to 22 s each on 16 vCPUs, summing to 2.5 min.", "Our DFT code, r²SCAN single point with Berry-phase polarisation, 8 runs (18 atoms, 63 k-points): 12 to 18 s each on 4 vCPUs (AMD EPYC), summing to 2.1 min.", "The learned potential PET-OMat, screening of polarisation-switching paths (18 atoms, 2 paths): 28 s on 4 vCPUs (AMD EPYC).", "Together these used 1.7 vCPU-hours."]}}